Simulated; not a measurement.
{"formula": "KTcO4", "space_group": "I4_1/a", "property": "point defect", "of": {"defect": "Mo on Tc's site"}, "method": {"name": "HSE06 supercell at one k-point, with the atoms held where r²SCAN left them after a search in PBEsol, and corrected for its size", "program": "VASP 6.6.1, with our DFT code for the band gap and the permittivities, and pydefect 0.10.1 for the correction", "known_error": "Only two deep acceptors' levels were checked, which were 0.06 and 0.13 eV deeper than measured; it binds localised holes less deeply than our study in r²SCAN, by up to 2 eV in the widest gaps."}, "notes": ["Charges from +3 to −1 were calculated, in a supercell of 60 atoms whose images lie 10.9 Å apart. There, at one mean-value k-point, away from Γ, VASP relaxed 17 defect structures with PBEsol, and then, with r²SCAN, the best at each charge that the defect held. A relaxation stops, often at its first step in the second functional, once it is predicted to gain under 4 meV more in the first or 8 meV in the second, and that gain is counted. One that runs out of steps may have up to 50 meV left. The size correction (after Kumagai and Oba) uses a static permittivity of 4.8 to 5.6 by axis.", "VASP then ran HSE06 on four of the defect's structures and on the perfect cell, with the atoms held. Those are the states that were stable in r²SCAN or might become so, with any other spin that lay lowest in PBEsol but that neither of the two could hold, and the hybrid hasn't tested any other charge. The valence-band top is the perfect cell's highest level, moved by r²SCAN's step from its k-point to the true top, and the gap of 4.8 eV is HSE06's by our DFT code.", "Where Mo has a partly filled d or f shell, its levels are less sure, since its structures and spins come from semilocal functionals, and a hybrid too can misplace such a shell.", "This Mo has no valence electron left to give once the defect's charge is −1, so at +1 the further holes are on the host's atoms. Only the nearest neighbours are listed, so longer bonds may be left out.", "The remaining notes are on the crystal's structure and ground state.", "The gap in r²SCAN is typically 20 to 30% too narrow, by our tests."], "caution": "Some of these results are doubtful; see the notes after them.", "values": {"host_band_gap_eV": 4.77, "stable_charges": [1, 0, -1], "further_charges_may_be_stable": true, "transition_levels": [{"charges": "+1/0", "above_valence_band_eV": 2.04, "below_conduction_band_eV": 2.73}, {"charges": "0/-1", "above_valence_band_eV": 2.05, "below_conduction_band_eV": 2.72}]}, "structure": {"origin_choice": 2, "cell": {"a": 5.657, "c": 12.62}, "sites": [["K", "4a", 0, 0.25, 0.125], ["Tc", "4b", 0, 0.25, 0.625], ["O", "16f", 0.1198, 0.0314, 0.7024]], "relaxed_in": "r²SCAN", "starting_structure": "a calculated one from the Materials Project"}, "ground_state": {"method": "r²SCAN", "program": "our DFT code", "energy_above_hull_meV_per_atom": 0, "magnetic_order": "none"}, "notes_on_the_results": {"notes": ["A charge of +2 isn't counted, since in r²SCAN the last carrier at +2 lies on the host, and is repelled by the defect.", "As the Fermi level rises through the gap, the defect's charge seems to go from +2 to +1, then 0, then −1. (+2/+1) isn't settled, and came out 0.45 eV above the valence-band top and 4.32 eV below the conduction-band bottom. (+1/0) lies 2.04 eV above the valence-band top and 2.73 eV below the conduction-band bottom. (0/−1) lies 2.05 eV above the valence-band top and 2.72 eV below the conduction-band bottom.", "Counting from the valence-band top, the study from r²SCAN's energies, in the same gap, has (+2/+1) at 0.41 eV; (+1/0) unsettled at 1.09 eV; (0/−1) at 2.76 eV. That study's energy at a charge of 0 isn't plain r²SCAN's, whose self-interaction tends to spread a carrier. The trapped hole's energy is taken from its orbital, as calculated in the same structure without that carrier. Not all of that study's levels are settled.", "At a charge of −1, it has 4 O at 1.77 Å, where Tc had 4 O at 1.72 Å. At a charge of 0, with one unpaired electron and 60% of the atoms' spin on one O, it has 4 O at 1.73 to 1.86 Å, where Tc had 4 O at 1.72 Å. At a charge of +1, it has 4 O at 1.72 to 1.93 Å, where Tc had 4 O at 1.72 Å, and lies 0.7 Å off the site, and 4 O atoms have moved 0.8 to 1.0 Å off their sites, and two O have formed a bond of 1.46 Å. At a charge of +2, with one unpaired electron and 89% of the atoms' spin on two O, it has 2 O at 1.69 Å, where Tc had 4 O at 1.72 Å (of which 2 O are now 2.07 Å away), and lies 0.7 Å off the site, and 3 O atoms have moved 0.9 to 1.1 Å off their sites, and two O have formed a bond of 1.34 Å.", "At a charge of 0, HSE06 leaves a force of 1.5 eV/Å, net of any in the perfect cell, on an atom, so that state might gain up to some tenths of an eV by relaxing. With self-interaction taken out, the study in r²SCAN traps a hole 2.76 eV from the valence-band top, at a charge of 0. Methods can differ by half an eV or more on such a carrier, even on one structure.", "The charge 0 is stable by only 0.01 eV, which is within this method's error, so it may not be stable at all. HSE06 often makes so wide a gap too narrow, by a few tenths of an eV or, in the widest, by over 2 eV, so levels may lie further from one edge or both than is given, and one just inside the true gap may be missed.", "The remaining notes are on the crystal's structure and ground state.", "Learned potentials relaxed some other structures of this formula and put them higher, and DFT didn't calculate them, so one may still be lower."]}, "run_times": {"this_property": ["Our DFT code, r²SCAN single point (12 atoms, 4×4×4 k-mesh): 7 s on 4 vCPUs (AMD EPYC).", "Our DFT code, HSE06 single point (12 atoms, 32 k-points): 39 s on 16 vCPUs (AMD EPYC).", "Our DFT code, r²SCAN single point with band energies (12 atoms, 5×5×5 k-mesh, bands at 4 k-points): 7 s on 4 vCPUs (AMD EPYC).", "Our DFT code, r²SCAN DFPT Γ-point phonons, permittivity and Born charges with their ground state (12 atoms, 4×4×4 k-mesh, further k-points of its own for the field's response): 20 s on 16 vCPUs (AMD EPYC).", "pydefect, finite-size charge corrections, 28 runs: 2 to 3 s each on 4 vCPUs, summing to 63 s.", "Its runs, timed or not, include those on the perfect crystal, and the semilocal search for the defect's structures."]}}